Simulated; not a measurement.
{"formula": "Sc6MgFe2", "space_group": "Immm", "property": "plasma frequency and Fermi velocity", "method": {"name": "r²SCAN", "program": "The DFT code and BoltzTraP2 26.3.1", "known_error": "In our tests on 28 metals, its plasma frequencies missed the measured ones by 13% in the median and were mostly too high, most of all in the magnets Fe and FeSn, at 1.7 and 2.6 times the measured."}, "notes": ["BoltzTraP2 interpolated the bands from 1728 irreducible k-points. The sums over the Fermi surface are at 300 K, without spin–orbit coupling. The plasma frequency is Drude's, unscreened. All electrons are taken to have one mean free path λ, which isn't calculated. Correlations that make electrons heavier are left out.", "These are the figures of the magnetic order that is given, and can change much with that order.", "The remaining notes are on the crystal's structure and ground state.", "r²SCAN puts the magnetic metals Cr, Fe and Co too low in energy beside many of their compounds, so one that has been made can seem unstable, most of all where that element is among its competing phases.", "r²SCAN can give a metal moments that are too large, or that the real one lacks, and can choose the wrong order."], "caution": "The crystal's structure or ground state is in some doubt; see the notes after the results.", "values": {"plasma_frequency_eV": 1.76, "rms_fermi_velocity_1e5_m_per_s": 1.5, "resistivity_times_mean_free_path_1e-16_ohm_m2": 26.9, "lowest_plasma_frequency_eV": 1.42, "highest_plasma_frequency_eV": 2.04, "resistivity_times_mean_free_path_along_best_axis_1e-16_ohm_m2": 20.5, "resistivity_times_mean_free_path_along_worst_axis_1e-16_ohm_m2": 38.1, "spin_polarisation_of_current_percent": 31}, "structure": {"cell": {"a": 8.911, "b": 8.928, "c": 9.643}, "sites": [["Sc", "8l", 0, 0.2116, 0.2356], ["Sc", "8m", 0.295, 0, 0.31], ["Sc", "8n", 0.2861, 0.1884, 0], ["Mg", "2a", 0, 0, 0], ["Mg", "2c", 0.5, 0.5, 0], ["Fe", "4g", 0, 0.3719, 0], ["Fe", "4j", 0.5, 0, 0.114]], "relaxed_in": "r²SCAN", "starting_structure": "a calculated one from the Alexandria database"}, "ground_state": {"method": "r²SCAN", "program": "dft", "energy_above_hull_meV_per_atom": 73, "magnetic_order": "ferromagnetic"}, "notes_on_the_results": {"notes": ["The plasma frequency is 2.04 eV along a, 1.77 along c and 1.42 along b, with a root mean square of 1.76.", "The resistivity times λ is 20.5 × 10⁻¹⁶ Ω m² along a, 27.4 along c and 38.1 along b, with a harmonic mean of 26.9.", "The mean plasma frequency is 1.43 eV for the majority spin and 1.03 eV for the minority spin, which add in squares. In these sums the two spins have 0.49 and 0.63 states per eV and atom, with root-mean-square velocities of 1.85 and 1.18 × 10⁵ m/s. With one relaxation time, the current's spin polarisation is 31%, in favour of the majority spin.", "The remaining notes are on the crystal's structure and ground state.", "The crystal's relaxation moved far from the starting structure."]}, "run_times": {"this_property": ["r²SCAN single point with band energies, 13 runs (18 atoms, 256 k-points, spin-polarised): from 50 s (bands at 38 k-points) to 3.8 min (bands at 320 k-points) on 16 vCPUs, summing to 25 min.", "BoltzTraP2, band interpolation and Boltzmann transport, 5 runs (18 atoms, 24 bands): from 4 s (38 irreducible k-points) to 24 s (1,728 irreducible k-points) on 4 vCPUs (AMD EPYC), summing to 47 s.", "Together these used 6.8 vCPU-hours."]}}